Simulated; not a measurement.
{"formula": "YAg(SO4)2", "space_group": "R-3", "property": "spin–orbit splittings at the band edges", "method": {"name": "r²SCAN with spin–orbit coupling", "program": "dft", "known_error": "In our tests on 11 semiconductors with no atom heavier than tellurium, r²SCAN's split-off energies were typically 5% under the measured ones (in Carrier and Wei, arXiv:cond-mat/0403409), while its gaps are usually too narrow, and its spin splittings have had only one test against measurement (Sakano et al., arXiv:1205.3005)."}, "notes": ["The bands, and so the gap, were made self-consistent with spin–orbit coupling, with no atom moved.", "The crystal has an inversion, which with time reversal keeps every level twofold, so no band's spins are split.", "Coordinates of k are in the reciprocal axes of the conventional cell.", "The remaining notes are on the crystal's structure and ground state.", "r²SCAN puts Cu's and Ag's filled d levels too high, so such a compound's gap is typically 0.8 to 1.5 eV too narrow, and can close."], "values": {"r²SCAN_gap_without_the_coupling_eV": 4.29, "r²SCAN_gap_with_the_coupling_eV": 4.17, "valence_top_at": "zone-boundary point k = (0, 0, 1.5)", "conduction_bottom_at": "Γ", "valence_spin_splitting_meV": 0, "valence_spin_splitting_coefficient_α_eV_Å": 0, "conduction_spin_splitting_meV": 0, "conduction_spin_splitting_coefficient_α_eV_Å": 0}, "structure": {"cell": {"a": 4.992, "c": 21.536}, "sites": [["Ag", "3a", 0, 0, 0], ["Y", "3b", 0, 0, 0.5], ["S", "6c", 0, 0, 0.2542], ["O", "6c", 0, 0, 0.3213], ["O", "18f", -0.0016, 0.2783, 0.2292]], "relaxed_in": "r²SCAN", "starting_structure": "a calculated one from the Alexandria database"}, "ground_state": {"method": "r²SCAN", "program": "dft", "energy_above_hull_meV_per_atom": 51, "magnetic_order": "none"}, "notes_on_the_results": {"notes": ["Without the coupling, neither edge is a threefold level that lies clear of the other bands, so no split-off energy is given.", "The remaining notes are on the crystal's structure and ground state.", "The crystal lies 51 meV per atom above another structure of this formula, one built by analogy with a form of NaErS₂O₈, in space group P2_1/m."]}, "run_times": {"this_property": ["r²SCAN+SOC single point with band energies (12 atoms, 81 k-points, with a search for the band edges over many further k-points): 9 s on 16 vCPUs (AMD EPYC)."]}}